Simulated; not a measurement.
{"formula": "KLaVS4", "space_group": "P-1", "property": "effective masses", "method": {"name": "r²SCAN+rVV10 without spin–orbit coupling or phonons, as the bare bands' conductivity masses, averaged over each edge's carriers at 300 K", "program": "The DFT code and BoltzTraP2 26.3.1"}, "notes": ["A carrier's mass is the harmonic mean over directions.", "The distance to the next band is the least at one k-point, among the states within 0.1 eV of the edge.", "A density-of-states mass is that of one band with both spins which would hold as many carriers.", "The moments are held in their order, which a real crystal may have lost at 300 K. Another order, even of nearly the same energy, can halve or double a heavy mass.", "Coordinates of k are in the reciprocal axes of the conventional cell.", "The remaining notes are on the crystal's structure and ground state.", "r²SCAN+rVV10 can choose the wrong magnetic order, or give one to a crystal that really has none."], "caution": "Some of these results are doubtful; see the notes after them.", "values": {"electron_mass_mₑ": 3.8, "electron_masses_by_direction_mₑ": {"at 20° from [110]": 2.4, "at 24° from [1−10]": 3.9, "at 13° from the normal to the ab plane": 9.7}, "electron_density_of_states_mass_mₑ": 3.4, "effective_density_of_conduction_states_at_300_K_per_cm3": 1.6e+20, "conduction_bottom_at": "near k = (0.29, 0.16, 0.5)", "distance_to_the_next_conduction_band_of_its_spin_eV": 0.03, "distance_to_the_conduction_bottom_of_the_other_spin_eV": 0.61, "hole_mass_mₑ": 4.5, "hole_masses_by_direction_mₑ": {"at 20° from [110]": 3.0, "at 21° from [1−10]": 3.6, "at 3° from the normal to the ab plane": 15}, "hole_density_of_states_mass_mₑ": 3.7, "effective_density_of_valence_states_at_300_K_per_cm3": 1.8e+20, "valence_top_at": "near k = (−0.45, 0.42, 0.28)", "distance_to_the_next_valence_band_of_its_spin_eV": 0.01, "distance_to_the_valence_top_of_the_other_spin_eV": 1.55}, "structure": {"cell": {"a": 6.604, "b": 6.74, "c": 8.598, "alpha": 72.06, "beta": 89.4, "gamma": 86.84}, "sites": [["K", "2i", 0.2476, 0.2711, 0.4344], ["La", "2i", 0.2252, 0.229, 0.9482], ["V", "2i", 0.2576, 0.778, 0.8102], ["S", "2i", 0.0044, 0.9921, 0.2358], ["S", "2i", 0.2344, 0.596, 0.0698], ["S", "2i", 0.2543, 0.5852, 0.6494], ["S", "2i", 0.4989, 0.0027, 0.219]], "relaxed_in": "r²SCAN+rVV10", "starting_structure": "a calculated one from the Alexandria database"}, "ground_state": {"method": "r²SCAN+rVV10", "program": "dft", "energy_above_hull_meV_per_atom": 68, "magnetic_order": "ferromagnetic", "kind_of_order_is_decided_in_this_method": false}, "notes_on_the_results": {"notes": ["HSE06 puts the valence top at zone-boundary point k = (0.5, 0.5, 0.5), so the holes' masses may differ from these.", "The gap of these bands, 0.23 eV, is well under HSE06's, 1.74, but HSE06 can overstate the gaps of such compounds, so either may be the nearer.", "The real crystal may be a metal, without these band edges.", "The remaining notes are on the crystal's structure and ground state.", "The crystal's relaxation began in space group P2_1/m with 14 atoms in the primitive cell, and didn't keep that symmetry.", "The magnetic order is undecided, since an order that lay near or below parallel spins in rougher runs has no final run on this structure.", "Calculated moments can open a gap as narrow as this crystal's in one that is really a metal, as r²SCAN's do in TaSe₂, though a real gap may also be wider."], "on_the_method": {"known_error": "We have no test on magnets or on bands as narrow as its electrons' and holes', whose masses depend strongly on the functional, and whose real carriers often hop as small polarons."}}, "run_times": {"this_property": ["r²SCAN+rVV10 single point with band energies, 6 runs (14 atoms, 120 k-points, spin-polarised): from 43 s (bands at 14 k-points) to 90 s (bands at 320 k-points) on 16 vCPUs (Intel Xeon), summing to 6.6 min.", "BoltzTraP2, band interpolation and Boltzmann transport (14 atoms, 5 bands, 346 irreducible k-points): 7 s on 4 vCPUs (AMD EPYC).", "Together these used 1.8 vCPU-hours."]}}